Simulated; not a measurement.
{"formula": "BaMn2P2", "space_group": "I4/mmm", "property": "sound speeds, the Debye temperature, and rough estimates of the thermal conductivity", "method": {"name": "Christoffel's equation for sound, starting from the crystal as relaxed in PBEsol", "program": "dft", "run_in": "PBEsol", "by_quantity": ["Debye temperature, longitudinal speed of sound, transverse speed of sound: PBEsol, from the elastic constants"], "in_general": "The elastic constants, from strained cells in the ground state's own method, give the speeds and the Debye temperature. Cahill's model gives the conductivity of a glass, and Slack's formula a rough one for the crystal, with no scattering calculated and the anharmonicity guessed from Poisson's ratio. In our test on 51 measured crystals, with r²SCAN's elastic constants, Slack's was typically off by a factor of 2.6, either way. The ground state's own program gives the stresses. Our own scripts fit the elastic constants to them, and apply the published formulas."}, "values": {"longitudinal_sound_speed_of_a_polycrystal_in_km/s": 5.33, "shear_sound_speed_of_a_polycrystal_in_km/s": 3.01, "Debye_mean_of_the_sound_speeds_in_km/s": 3.31, "highest_sound_speed_in_any_direction_in_km/s": 5.91, "lowest_sound_speed_in_any_direction_in_km/s": 2.45, "acoustic_impedance_of_a_polycrystal_in_MRayl": 30.8, "Debye_temperature_from_the_elastic_constants_in_K": 378, "least_lattice_thermal_conductivity_at_300_K_by_Cahill's_model_in_W/(m_K)": 0.84, "lattice_thermal_conductivity_at_300_K_by_Slack's_formula_in_W/(m_K)": null}, "structure": {"cell": {"a": 3.75, "c": 12.614}, "sites": [["Ba", "2a", 0, 0, 0], ["Mn", "4d", 0, 0.5, 0.25], ["P", "4e", 0, 0, 0.348]], "relaxed_in": "PBEsol", "starting_structure": "a measured one from the Crystallography Open Database"}, "notes_on_the_results": {"notes": ["Sound, from the elastic constants by the DFT code's PBEsol: in a polycrystal 5.33 km/s lengthwise and 3.01 in shear, from a bulk modulus of 94.6 GPa, a shear modulus of 52.3 GPa and a density of 5.79 g/cm³. Its acoustic impedance is 30.8 MRayl.", "The three waves' speeds in km/s are 5.21, 3.86 and 3.15 along a; 4.59, 3.15 and 3.15 along c. Over all directions they range from 2.45 to 5.91.", "Debye temperature: 378 K, from a mean speed of 3.31 km/s, which is over the single crystal's directions and weights the slowest waves most.", "Cahill's model gives 0.84 W/(m K) at 300 K for the conductivity that its lattice would have as a glass, which is roughly the least that it could have.", "In PBEsol it is a metal, whose electrons carry and scatter heat, so Slack's estimate is left out."]}, "run_times": {"this_calculation": ["PBEsol relaxation in a fixed cell for the elastic constants, 5 runs (5 atoms, 18×18×18 k-mesh, spin-polarised): from 34 s (3 steps) to 6.0 min (4 steps) on 16 vCPUs (AMD EPYC), summing to 12 min."]}}